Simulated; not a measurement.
{"formula": "Cs3Ag3Sb2", "space_group": "R-3m", "property": "orbital make-up of the electronic states", "method": {"name": "r²SCAN+rVV10, with Löwdin's projections of the states", "program": "our DFT code", "known_error": "In our tests on 61 crystals, our DFT code and VASP agreed within 0.05 eV on a centre and 1 point on a share nine times in ten, but another choice of orbitals often changes a share by 10 to 60% of itself, and typically moves a centre by 0.1 eV, or by 0.3 for an early metal's d and 0.7 for a metal's p."}, "notes": ["Our DFT code projects the states on free atoms' orbitals, made orthogonal by Löwdin's method, and our own script averages over energy, so counts and shares are approximate.", "A shell's centre is the mean energy of the middle 80% of its filled states, over all its element's atoms, and its marks are the means around their 10% and 90% points. Its count includes its share of the bonds, so a formally empty shell has one too.", "Energies are from the valence-band top, and states are counted down to −12 eV, or −17 for Cs 5p, Sb 5s and Sb 5p. A shell may have gaps between its marks, so its centre is a mean and needn't be a level. Weight in a distant band can pull a mark far out, and the centre too.", "The shares of the highest filled and the lowest empty state are means over any states that are degenerate with them. Those within 0.3 eV can differ, since a flatter band nearby can outweigh that state.", "The empty d shell of Cs isn't projected on, so the other atoms' shares take in part of that weight.", "These states are calculated without spin–orbit coupling, which would split Cs 5p and Sb 5p.", "The remaining notes are on the crystal's structure and ground state.", "The gap in r²SCAN+rVV10 is typically 20 to 30% too narrow, by our tests."], "caution": "Some of these results are doubtful; see the notes after them.", "structure": {"cell": {"a": 6.603, "c": 23.015}, "sites": [["Cs", "3a", 0, 0, 0], ["Cs", "6c", 0, 0, 0.414], ["Ag", "9d", 0.5, 0, 0.5], ["Sb", "6c", 0, 0, 0.2497]], "relaxed_in": "r²SCAN+rVV10", "starting_structure": "a calculated one, made by putting other elements into a structure from the Materials Project or the Crystallography Open Database and relaxing it with the learned potential PET-OMat"}, "values": {"filled_shells": {"Cs 5p": {"electrons_per_atom": 6.0, "centre_eV": -9.21, "lower_mark_eV": -9.7, "upper_mark_eV": -8.6}, "Ag 4d": {"electrons_per_atom": 9.9, "centre_eV": -3.81, "lower_mark_eV": -4.4, "upper_mark_eV": -3.3}, "Sb 5s": {"electrons_per_atom": 1.7, "centre_eV": -8.18, "lower_mark_eV": -9.5, "upper_mark_eV": -4.5}, "Sb 5p": {"electrons_per_atom": 4.4, "centre_eV": -1.05, "lower_mark_eV": -3.8, "upper_mark_eV": -0.2}}, "shares_within_0.3_eV_of_the_valence_band_top_percent": {"Sb 5p": 83, "Ag 4d": 7, "the rest": 10}, "shares_within_0.3_eV_of_the_conduction_band_bottom_percent": {"Sb 5p": 9, "Sb 5s": 2, "Ag 4d": 1, "the rest": 89}, "shares_of_the_highest_filled_state_percent": {"Sb 5p": 88, "Ag 4d": 7, "the rest": 5}, "shares_of_the_lowest_empty_state_percent": {"Sb 5p": 13, "Sb 5s": 3, "the rest": 84}}, "ground_state": {"method": "r²SCAN+rVV10", "program": "our DFT code", "energy_above_hull_meV_per_atom": 0, "magnetic_order": "none"}, "notes_on_the_results": {"notes": ["The highest energy at which Cs 5p holds most of the states is −8.63 eV, with no empty range between that and the next filled states.", "The rest of the states lies in shells that aren't named, such as most elements' outer s, or in no orbital, as between the atoms. At the conduction-band bottom it is so large that the named shells are a poor description. Most metals' empty p shells aren't projected on, so their neighbours' counts and shares take in part of that weight."]}, "run_times": {"this_property": ["Our DFT code, r²SCAN+rVV10 single point with density of states (8 atoms, 5×5×5 k-mesh, 10×10×10 k-mesh for the density of states): 12 s on 16 vCPUs (AMD EPYC)."]}}